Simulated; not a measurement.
{"formula": "AlCrS3", "space_group": "Cmc2_1", "property": "Bader charges", "method": {"name": "r²SCAN+rVV10, with Bader's analysis of the density", "program": "our DFT code", "known_error": "In our tests on over 100 crystals, our DFT code's and VASP's mean charges of an element differed by 0.01 e in the median, and by about 0.3 e at most, in perchlorates, where our DFT code's match a calculation with all the electrons."}, "notes": ["Sites are numbered by element in the order of the structure's list, and are given only where an element's atoms differ by 0.05 e or more.", "A Bader charge is not an oxidation state: in a salt it's usually smaller, and in an alloy it also counts how the atoms share the space.", "Our own script averages the atoms' charges, and gives any maximum of the density on a bond between two like atoms of a non-metal or metalloid to those atoms.", "The remaining notes are on the crystal's structure and ground state.", "Without a U, the gap in r²SCAN+rVV10 of a compound with moments on an open d shell can be several times too narrow.", "r²SCAN+rVV10 can choose the wrong magnetic order, or give one to a crystal that really has none."], "caution": "The crystal's structure or ground state is in some doubt; see the notes after the results.", "values": {"mean_charges_e": {"Al": 2.34, "Cr": 1.43, "S": -1.26}, "charges_of_unlike_sites_e": {"S1": -1.19, "S2": -1.22, "S3": -1.36}, "mean_basin_volumes_Å3": {"Al": 5.2, "Cr": 9.9, "S": 27.2}}, "structure": {"cell": {"a": 3.596, "b": 18.402, "c": 5.832}, "sites": [["Al", "4a", 0, 0.1182, 0], ["Cr", "4a", 0, 0.3282, 0.0683], ["S", "4a", 0, 0.1111, 0.3778], ["S", "4a", 0, 0.2253, 0.8021], ["S", "4a", 0, 0.4324, 0.3334]], "relaxed_in": "r²SCAN+rVV10", "starting_structure": "a calculated one from the Alexandria database"}, "ground_state": {"method": "r²SCAN+rVV10", "program": "our DFT code", "energy_above_hull_meV_per_atom": 13, "magnetic_order": "ferromagnetic"}, "notes_on_the_results": {"notes": ["The remaining notes are on the crystal's structure and ground state.", "The crystal lies 13 meV per atom above another structure of this formula, one built by analogy with a form of GaCrSe₃, in space group Pnma."]}, "run_times": {"this_property": ["Our DFT code, r²SCAN+rVV10 single point with Bader charges (10 atoms, 288 k-points, spin-polarised): 22 s on 16 vCPUs (AMD EPYC)."]}}